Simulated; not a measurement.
{"formula": "SiSeS", "space_group": "Ima2", "property": "surface energy and band edges", "of": {"face": "(0 2 1)", "terminations": ["S, with half a plane of Se at 1.46 Å and Si2S at 1.62 Å beneath it as cut", "half a plane of Se, with Si2S at 1.75 Å beneath it as cut"]}, "method": {"name": "r²SCAN+rVV10 on a slab", "program": "dft"}, "notes": ["The cut isn't flat, but goes round some atoms.", "The cut breaks no bond between nearest neighbours.", "The slab's two sides differ, so its energy and stress are their means, and any pair of numbers is in the order of the terminations.", "The slab is bare and stoichiometric. A learned potential (PET-OMat) chose its cut.", "The remaining notes are on the crystal's structure and ground state.", "The gap in r²SCAN+rVV10 is typically 20 to 30% too narrow, by our tests."], "caution": "Some of these results are doubtful; see the notes after them.", "structure": {"cell": {"a": 5.67, "b": 9.736, "c": 5.747}, "sites": [["Si", "4a", 0, 0, 0], ["Se", "4b", 0.25, 0.1278, 0.2209], ["S", "4b", 0.25, 0.6118, 0.2947]], "relaxed_in": "r²SCAN+rVV10", "starting_structure": "a calculated one from the Open Quantum Materials Database", "slab": {"atoms": 54, "thickness_A": 16.7, "surface_cell": {"a": 5.67, "b": 15.06, "gamma": 90.0}}}, "values": {"mean_surface_energy_J_per_m2": null, "ionisation_energy_eV": null, "electron_affinity_eV": null}, "ground_state": {"method": "r²SCAN+rVV10", "program": "dft", "energy_above_hull_meV_per_atom": 18, "magnetic_order": "none"}, "notes_on_the_results": {"notes": ["As cut, the slab has an electric field inside, from a polar cut or from charge that passes between its sides, and it wasn't relaxed. Another termination of this face needn't have one. Such a field tilts a slab's levels, and makes its energy depend on its thickness. So its figures are unreliable, and none is given as a value."], "on_the_method": {"known_error": "None applies, since it gives no value."}}, "run_times": {"this_property": ["The learned potential PET-OMat, first guess at the structure, which DFT may not use (6 atoms): 12 s on 4 vCPUs (AMD EPYC).", "The learned potential PET-OMat, screening and relaxations of candidate slabs, 5 runs (at most 128 atoms): from 30 s (1 face) to 3.6 min (14 faces) on 16 vCPUs (AMD EPYC), summing to 7.1 min.", "r²SCAN+rVV10 single point, 5 runs (cell with vacuum): from 15 s (30 atoms, 16 k-points) to 36 s (54 atoms, 8 k-points) on 16 vCPUs (AMD EPYC), summing to 1.9 min.", "r²SCAN+rVV10 single point, 7 runs: from 8 s (6 atoms, 108 k-points) to 20 s (18 atoms, 16 k-points, cell with vacuum) on 4 vCPUs (AMD EPYC), summing to 87 s.", "r²SCAN+rVV10 relaxation in a fixed cell, 2 runs (9 k-points, cell with vacuum, 6 steps): 15 s (18 atoms) and 20 s (30 atoms) on 16 vCPUs (AMD EPYC).", "r²SCAN+rVV10 single point with band energies (30 atoms, 16 k-points, bands at 28 k-points, cell with vacuum): 35 s on 16 vCPUs (AMD EPYC).", "r²SCAN+rVV10 single point with band energies, 2 runs (6 atoms, bands at 1 k-point): 6 s (48 k-points) and 7 s (4×4×4 k-mesh) on 4 vCPUs (AMD EPYC).", "HSE06 single point with band energies (6 atoms, 4×4×4 k-mesh, bands at 2 k-points): 12 s on 16 vCPUs (AMD EPYC).", "HSE06 single point (18 atoms, 9 k-points, cell with vacuum): 21 s on 16 vCPUs (AMD EPYC).", "Together these used 3.0 vCPU-hours.", "These runs were for 5 cuts of its faces together."]}}